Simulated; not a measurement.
{"material": "amorphous SiO₂/largely crystalline HfO₂ with an oxide layer of 50% Lu and 50% Nb, at 3.6×10¹⁴ cations/cm²", "family": "thinner and thicker dipole layers between amorphous silica and largely crystalline hafnia", "design": {"dopant": "Lu", "codopant": "Nb", "share": 50, "cations": 4}, "added_cations_1e14_per_cm2": {"Lu": 1.81, "Nb": 1.81}, "method": "Learned potentials made this structure. NEP89 quenched the two films, and PET-MAD relaxed them, and then, with every mass set to 25 u, melted the middle of the stack at 5000 K, held it at 3200 K for 4.5 ps, cooled it to 1400 K in 9 ps and then to 100 K, and relaxed it. r²SCAN at 500 eV (PAW, Γ point, dipole correction) then relaxed it for up to 12 steps, towards 0.12 eV/Å. Atoms tagged 0 stayed where the potentials put them, and those tagged 2 moved as one body. The undoped stacks' and crystalline oxides' values were calculated beforehand in the DFT code, with the same PAW files. A threshold shift is the vacuum step of a blank, which is the same stack with a layer of HfO₂, less this stack's. The blank's layer has as many cations as this one. What HSE06 adds to the blank is taken from a blank with eight. No cell was tested for whether bonds still join the silica to the hafnia.", "check_against_measurements": "At this dose the method failed its check. With La, Al and Y, mean shifts from the blank were 0.165 V off, where predicting no shift gives 0.166, though the three came out in the measured order. From the stack with no layer, which wasn't the check's zero, they were 0.05 V off. The measured values were interpolated or scaled from other doses, and the other elements and quantities are unchecked at this one. No measured shift was compared for Lu. No measured shift was compared for Nb.", "limits": "There is no silicon channel, gate metal or fixed charge, and the layer was put at the interface by hand. The potentials have no explicit long-range electrostatics. PET-MAD's energies favour large dipoles more than r²SCAN's do, so it probably exaggerates differences between layers. The slab's free faces can set its gap. The melt's height is fixed by an assumed volume for each oxide, which the added thickness mostly repeats.", "note": "This is one small glass. Its step scatters from glass to glass by 0.6 to 1.2 V, depending on the layer, so only the mean of many is a prediction. A state's shares are as the DFT code divides it among the atoms, and another division would give other shares.", "zero_of_the_shifts": "The blank only adds HfO₂ to HfO₂, which should shift nothing, yet its vacuum step lies 0.21 ± 0.05 V from that of the stack with no layer, for an unknown cause. So the zero of these shifts is unsure by about that much, and those from the blank were mostly more negative than the measured ones. This layer's mean shift is negative from the blank and positive from the stack with no layer, so the calculation doesn't show which way it moves a threshold.", "threshold_shift_of_all_cells_V": {"mean": -0.045, "standard_error": 0.076, "cells": 127, "mean_from_the_stack_with_no_layer": 0.175}, "r2SCAN": {"vacuum_step_hafnia_less_silica_eV": -0.809, "slab_gap_eV": 3.416, "highest_filled_state_shares": {"O": 0.95, "Si": 0.0, "Hf": 0.04, "Lu": 0.0, "Nb": 0.01}, "lowest_empty_state_shares": {"O": 0.36, "Si": 0.0, "Hf": 0.13, "Lu": 0.01, "Nb": 0.5}, "threshold_shift_V": -0.274, "largest_force_left_eV_per_angstrom": 0.083, "dopants": {"Lu": {"effective_coordination_number": 6.41, "oxygen_bond_angstrom": 2.311, "share_of_its_oxygens_on_Si": 0.38, "share_of_its_oxygens_on_Hf": 0.85}, "Nb": {"effective_coordination_number": 5.03, "oxygen_bond_angstrom": 1.954, "share_of_its_oxygens_on_Si": 0.08, "share_of_its_oxygens_on_Hf": 0.92}}, "Si_O_Si_bridges": 42, "oxygens_on_one_Si": 12, "O_O_bonds": 0}, "structure_from_the_learned_potentials": {"cell_angstrom": [10.5, 10.5, 28.0], "elements": "O O Si Si Si Si O Si O O O Si O O O O O O O O Si Si Si Si O O O O O O O Si O O O O O O Si O Si O O O Si Si Si Si O O Si Si Si O O O Si O O O O O O Si Si Si O O O O O O Hf O O O Hf O Hf O O Hf Hf O Hf O O O O Hf O Hf Hf O O O O O O O O O O O O O O O O Hf O O Hf Hf O Hf O O O O Hf Hf Hf O Hf Hf Hf Hf O O O O O O Hf O O O O Hf Hf O O Hf O O Lu Nb O O O Lu Nb O O O", "tags": "010000111110011101010010010000100010011011011011111011111011000100110000112111222221222122211122112221212111111212222112121212211211222112112121111111111111", "positions_angstrom": [[1.488, 1.186, 6.92], [3.414, 1.328, 9.926], [5.208, 3.607, 6.264], [2.001, 6.512, 8.485], [0.108, 1.765, 7.615], [2.524, 10.424, 6.694], [1.178, 3.001, 10.867], [7.292, 2.656, 10.553], [4.794, 5.021, 13.023], [6.147, 10.068, 12.812], [4.496, 1.435, 14.003], [10.142, 4.735, 7.915], [2.964, 9.984, 8.213], [6.247, 3.077, 11.778], [5.314, 9.704, 9.903], [0.807, 1.833, 17.953], [0.076, 7.246, 5.121], [3.36, 9.452, 16.868], [6.92, 10.474, 6.133], [3.722, 6.929, 14.74], [5.449, 0.636, 6.467], [6.545, 5.991, 6.406], [3.432, 5.738, 13.718], [3.738, 6.014, 6.129], [5.057, 3.62, 7.881], [6.951, 3.78, 9.466], [7.717, 6.801, 5.65], [5.443, 2.107, 5.787], [2.614, 6.814, 5.297], [1.752, 9.341, 5.763], [2.051, 6.945, 10.021], [5.653, 4.68, 8.944], [9.348, 0.839, 7.106], [1.266, 7.563, 7.489], [5.445, 9.795, 15.248], [9.539, 5.99, 7.094], [3.376, 6.123, 7.714], [3.557, 9.621, 13.381], [10.172, 2.96, 10.223], [9.103, 8.836, 6.236], [4.916, 10.398, 13.825], [10.444, 1.695, 9.214], [10.342, 3.314, 7.134], [7.73, 9.322, 10.906], [7.706, 9.73, 12.472], [9.23, 7.217, 6.05], [4.885, 4.03, 11.724], [8.358, 8.608, 17.312], [4.836, 4.927, 10.321], [9.565, 4.218, 9.366], [2.517, 2.058, 11.125], [4.172, 0.146, 9.092], [1.542, 7.13, 11.565], [8.836, 2.731, 11.196], [0.027, 6.715, 12.042], [0.874, 9.794, 13.839], [2.068, 9.889, 12.779], [7.96, 9.428, 8.33], [3.569, 3.104, 11.769], [7.152, 1.154, 9.956], [6.523, 4.466, 5.838], [3.907, 4.44, 5.701], [3.986, 0.092, 5.947], [6.98, 10.031, 9.647], [1.427, 7.761, 5.872], [8.323, 10.082, 6.904], [8.21, 5.042, 14.0], [2.537, 6.237, 12.479], [5.176, 6.732, 5.939], [1.083, 5.178, 8.525], [6.45, 5.825, 8.057], [5.37, 0.556, 8.086], [7.558, 3.797, 18.756], [0.743, 4.851, 17.275], [7.53, 4.292, 21.057], [8.304, 0.841, 15.466], [9.39, 6.601, 13.685], [6.334, 6.839, 15.176], [7.531, 8.072, 22.436], [0.536, 6.826, 20.854], [4.031, 4.297, 21.066], [5.782, 5.408, 21.34], [4.029, 8.075, 22.442], [8.62, 0.491, 12.994], [5.781, 0.164, 21.349], [0.531, 4.296, 21.066], [9.281, 1.527, 22.829], [0.264, 0.106, 16.249], [2.28, 1.531, 22.836], [4.031, 2.827, 22.46], [5.781, 1.529, 22.826], [0.379, 6.635, 18.62], [9.348, 1.488, 17.267], [4.788, 4.514, 16.575], [2.281, 9.224, 22.873], [2.281, 3.976, 22.879], [6.325, 3.14, 14.839], [9.584, 5.205, 19.309], [9.277, 3.972, 22.878], [0.534, 9.55, 21.056], [4.023, 1.578, 20.873], [9.004, 8.387, 15.793], [2.279, 6.781, 22.82], [4.228, 7.106, 17.775], [7.529, 1.574, 20.871], [9.336, 2.79, 18.931], [5.856, 5.322, 19.257], [7.398, 2.164, 17.534], [5.645, 2.92, 19.134], [4.951, 7.924, 15.983], [2.154, 5.434, 19.279], [4.019, 6.826, 20.856], [9.572, 9.95, 14.667], [0.533, 8.074, 22.441], [5.783, 9.22, 22.868], [2.281, 0.17, 21.354], [7.531, 9.546, 21.05], [5.369, 0.114, 19.033], [8.51, 10.173, 17.867], [4.029, 9.551, 21.056], [2.053, 0.678, 16.877], [0.531, 2.827, 22.461], [4.13, 5.141, 18.397], [9.282, 6.777, 22.808], [0.732, 3.632, 18.867], [9.281, 5.407, 21.34], [2.28, 5.414, 21.345], [3.461, 8.832, 18.742], [2.669, 0.297, 19.001], [5.784, 3.973, 22.879], [7.728, 4.932, 17.181], [1.7, 8.14, 18.754], [5.779, 6.78, 22.807], [0.533, 1.579, 20.874], [7.531, 2.825, 22.457], [9.7, 3.022, 15.897], [9.264, 7.668, 18.233], [9.28, 9.217, 22.866], [2.16, 2.354, 15.684], [6.75, 4.983, 15.544], [9.282, 0.164, 21.349], [6.713, 8.576, 17.217], [7.529, 6.82, 20.852], [4.193, 2.906, 15.296], [1.787, 8.724, 11.7], [4.367, 1.563, 16.904], [6.427, 0.309, 17.048], [0.752, 3.968, 15.161], [0.291, 5.822, 14.81], [8.495, 8.515, 13.29], [2.933, 3.185, 18.639], [8.414, 2.588, 14.041], [4.259, 1.814, 18.883], [0.07, 3.341, 13.629], [2.804, 4.432, 14.516], [2.049, 0.861, 12.086]]}, "structure_after_r2SCAN": {"cell_angstrom": [10.5, 10.5, 28.0], "elements": "O O Si Si Si Si O Si O O O Si O O O O O O O O Si Si Si Si O O O O O O O Si O O O O O O Si O Si O O O Si Si Si Si O O Si Si Si O O O Si O O O O O O Si Si Si O O O O O O Hf O O O Hf O Hf O O Hf Hf O Hf O O O O Hf O Hf Hf O O O O O O O O O O O O O O O O Hf O O Hf Hf O Hf O O O O Hf Hf Hf O Hf Hf Hf Hf O O O O O O Hf O O O O Hf Hf O O Hf O O Lu Nb O O O Lu Nb O O O", "tags": "010000111110011101010010010000100010011011011011111011111011000100110000112111222221222122211122112221212111111212222112121212211211222112112121111111111111", "positions_angstrom": [[1.488, 1.186, 6.92], [3.44, 1.352, 9.913], [5.208, 3.607, 6.264], [2.001, 6.512, 8.485], [0.108, 1.765, 7.615], [2.524, 10.424, 6.694], [1.205, 2.97, 10.85], [7.32, 2.667, 10.515], [5.008, 5.022, 12.985], [6.55, 10.364, 12.729], [4.796, 1.524, 13.915], [10.142, 4.735, 7.915], [2.964, 9.984, 8.213], [6.247, 3.039, 11.7], [5.356, 9.74, 9.924], [1.239, 1.823, 17.89], [0.076, 7.246, 5.121], [3.834, 9.506, 16.797], [6.92, 10.474, 6.133], [4.073, 7.021, 14.664], [5.449, 0.636, 6.467], [6.545, 5.991, 6.406], [3.705, 5.819, 13.687], [3.738, 6.014, 6.129], [5.057, 3.62, 7.881], [6.98, 3.795, 9.43], [7.717, 6.801, 5.65], [5.443, 2.107, 5.787], [2.614, 6.814, 5.297], [1.752, 9.341, 5.763], [2.104, 6.913, 10.015], [5.653, 4.68, 8.944], [9.348, 0.839, 7.106], [1.266, 7.563, 7.489], [5.821, 9.841, 15.101], [9.539, 5.99, 7.094], [3.376, 6.123, 7.714], [3.953, 9.706, 13.22], [10.198, 2.956, 10.22], [9.103, 8.836, 6.236], [5.276, 10.511, 13.718], [10.437, 1.692, 9.21], [10.342, 3.314, 7.134], [7.899, 9.376, 10.845], [8.057, 9.851, 12.384], [9.23, 7.217, 6.05], [4.942, 4.035, 11.689], [8.82, 8.602, 17.145], [4.85, 4.948, 10.307], [9.585, 4.217, 9.371], [2.572, 2.087, 11.134], [4.172, 0.146, 9.092], [1.767, 7.206, 11.582], [8.858, 2.755, 11.197], [0.282, 6.914, 12.182], [1.28, 9.624, 13.802], [2.419, 9.89, 12.712], [7.96, 9.428, 8.33], [3.59, 3.169, 11.767], [7.217, 1.178, 9.89], [6.523, 4.466, 5.838], [3.907, 4.44, 5.701], [3.986, 0.092, 5.947], [7.026, 10.052, 9.65], [1.427, 7.761, 5.872], [8.323, 10.082, 6.904], [8.605, 5.095, 13.999], [2.787, 6.296, 12.459], [5.176, 6.732, 5.939], [1.083, 5.178, 8.525], [6.45, 5.825, 8.057], [5.37, 0.556, 8.086], [7.996, 3.825, 18.67], [1.212, 4.811, 17.175], [8.026, 4.39, 20.942], [8.69, 0.866, 15.344], [9.664, 6.752, 13.852], [6.719, 6.853, 15.055], [8.026, 8.171, 22.321], [1.031, 6.924, 20.74], [4.526, 4.396, 20.952], [6.277, 5.506, 21.225], [4.524, 8.174, 22.327], [9.103, 0.54, 12.842], [6.276, 0.262, 21.234], [1.026, 4.395, 20.951], [9.776, 1.625, 22.714], [0.683, 0.174, 16.091], [2.775, 1.63, 22.721], [4.526, 2.926, 22.345], [6.276, 1.627, 22.711], [0.889, 6.676, 18.507], [9.786, 1.532, 17.167], [5.201, 4.561, 16.488], [2.776, 9.322, 22.758], [2.776, 4.074, 22.764], [6.725, 3.171, 14.742], [10.098, 5.273, 19.204], [9.772, 4.07, 22.763], [1.029, 9.649, 20.941], [4.518, 1.677, 20.758], [9.468, 8.322, 15.598], [2.775, 6.88, 22.705], [4.696, 7.143, 17.679], [8.025, 1.672, 20.756], [9.789, 2.844, 18.828], [6.354, 5.426, 19.15], [7.836, 2.167, 17.478], [6.046, 3.041, 19.003], [5.356, 7.968, 15.877], [2.64, 5.499, 19.158], [4.514, 6.925, 20.741], [9.972, 9.998, 14.528], [1.028, 8.172, 22.326], [6.278, 9.318, 22.753], [2.776, 0.268, 21.239], [8.026, 9.645, 20.935], [5.858, 0.185, 18.911], [8.988, 10.161, 17.676], [4.524, 9.649, 20.941], [2.454, 0.71, 16.786], [1.026, 2.925, 22.346], [4.614, 5.158, 18.334], [9.777, 6.875, 22.693], [1.19, 3.644, 18.798], [9.776, 5.506, 21.225], [2.776, 5.512, 21.23], [3.957, 8.865, 18.664], [3.155, 0.354, 18.93], [6.279, 4.072, 22.764], [8.158, 4.935, 17.085], [2.186, 8.21, 18.663], [6.274, 6.878, 22.692], [1.028, 1.677, 20.759], [8.026, 2.923, 22.342], [10.082, 3.043, 15.817], [9.762, 7.671, 18.032], [9.775, 9.315, 22.751], [2.576, 2.372, 15.619], [7.12, 4.999, 15.484], [9.778, 0.262, 21.234], [7.179, 8.597, 17.038], [8.024, 6.918, 20.737], [4.558, 2.974, 15.221], [2.18, 8.776, 11.575], [4.832, 1.615, 16.781], [6.878, 0.345, 16.872], [1.13, 4.055, 15.109], [0.643, 5.884, 14.818], [8.738, 8.633, 13.243], [3.375, 3.217, 18.537], [8.819, 2.651, 13.963], [4.716, 1.844, 18.748], [0.441, 3.421, 13.566], [3.116, 4.53, 14.534], [2.202, 0.891, 12.133]]}, "run_times": ["melt and quench of 2 cells with the learned potential PET-MAD, 64 runs (156 atoms): 2,317 to 8,830 s each on 4 vCPUs (AMD EPYC, Intel Xeon).", "r²SCAN relaxation, 128 runs (156 atoms): 82 to 700 s each on 16 vCPUs (AMD EPYC, Intel Xeon).", "HSE06 single point, 4 runs (156 atoms): 394 to 645 s each on 16 vCPUs (AMD EPYC, Intel Xeon)."]}